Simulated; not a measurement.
{"formula": "Na3AlV2O8", "space_group": "P-3m1", "property": "spin–orbit splittings at the band edges", "method": {"name": "r²SCAN with spin–orbit coupling", "program": "dft", "known_error": "In our tests on 11 semiconductors with no atom heavier than tellurium, r²SCAN's split-off energies were typically 5% under the measured ones (in Carrier and Wei, arXiv:cond-mat/0403409), while its gaps are usually too narrow, and its spin splittings have had only one test against measurement (Sakano et al., arXiv:1205.3005)."}, "notes": ["The bands, and so the gap, were made self-consistent with spin–orbit coupling, with no atom moved.", "The crystal has an inversion, which with time reversal keeps every level twofold, so no band's spins are split.", "The remaining notes are on the crystal's structure and ground state.", "In a chromate or an alkali metal's vanadate, the gap in r²SCAN can be too wide, as four were by 15 to 23% in our tests."], "values": {"r²SCAN_gap_without_the_coupling_eV": 3.66, "r²SCAN_gap_with_the_coupling_eV": 3.65, "valence_top_at": "Γ", "conduction_bottom_at": "Γ", "valence_spin_splitting_meV": 0, "valence_spin_splitting_coefficient_α_eV_Å": 0, "conduction_spin_splitting_meV": 0, "conduction_spin_splitting_coefficient_α_eV_Å": 0}, "structure": {"cell": {"a": 5.395, "c": 6.676}, "sites": [["Na", "1a", 0, 0, 0], ["Na", "2d", "1/3", "2/3", 0.342], ["Al", "1b", 0, 0, 0.5], ["V", "2d", "1/3", "2/3", 0.7688], ["O", "2d", "1/3", "2/3", 0.0153], ["O", "6i", 0.1627, 0.8373, 0.6698]], "relaxed_in": "r²SCAN", "starting_structure": "a calculated one from the Alexandria database"}, "ground_state": {"method": "r²SCAN", "program": "dft", "energy_above_hull_meV_per_atom": 15, "magnetic_order": "none"}, "notes_on_the_results": {"notes": ["Without the coupling, neither edge is a threefold level that lies clear of the other bands, so no split-off energy is given."]}, "run_times": {"this_property": ["r²SCAN+SOC single point with band energies (14 atoms, 72 k-points, with a search for the band edges over many further k-points): 16 s on 16 vCPUs (Intel Xeon)."]}}